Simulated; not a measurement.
{"series": "Ag on In's site in different crystals, at a charge of 0, as a scatterer of heat", "what_changes": "the host, in order of its own conductivity", "about": "These values are gathered from the members' own records, and the series may have further members that aren't given here. A pair of members is compared in the methods that have both. The methods disagree on it if two put it in opposite orders, each by more than any stated margin, and it's otherwise too close to tell if one is within that margin. Signs are counted likewise. A percentage is null where the mean size is within the margin. Agreement between methods doesn't show that they're right.", "quantities": [{"quantity": "the thermal resistivity that 1e20 defects per cm³ add at 300 K, in m K/kW", "methods_and_checks": ["Each value is from VASP's force constants in that method, our T-matrix for one defect, and phono3py's Boltzmann equation, with our own sum over the three lowest branches. HSE06 and PBEsol take part of their force constants from r²SCAN, so the three aren't independent. Scattering by free carriers is left out, and for dopants that give them the measured added resistivity is typically four times r²SCAN's. For other impurities r²SCAN's is typically off by a factor of 1.6, either way. Both missed our pass mark of 1.5. Defects nearly always lower the conductivity, so the tally of signs says little here."], "members": [{"member": "In2O3", "note": "It's at 24d (0.2838, 0, 0.25).", "r²SCAN": 4.33, "HSE06": 3.88, "PBEsol": 4.43}, {"member": "ordered InGaZnO4", "r²SCAN": 2.01, "HSE06": 2.09, "PBEsol": 2.07}], "agreement": {"all methods": {"on_each_member's_sign": {"agree": 2, "disagree": 0}, "on_each_pair's_order": {"agree": 1, "disagree": 0}}, "HSE06 against r²SCAN": {"on_each_member's_sign": {"agree": 2, "disagree": 0}, "on_each_pair's_order": {"agree": 1, "disagree": 0}, "mean_difference": -0.185, "mean_absolute_difference_as_percent_of_the_mean_size": 8.4, "mean_absolute_difference_in_changes_between_members_as_percent_of_their_mean_size": 22.8}, "PBEsol against r²SCAN": {"on_each_member's_sign": {"agree": 2, "disagree": 0}, "on_each_pair's_order": {"agree": 1, "disagree": 0}, "mean_difference": 0.08, "mean_absolute_difference_as_percent_of_the_mean_size": 2.5, "mean_absolute_difference_in_changes_between_members_as_percent_of_their_mean_size": 1.7}}}, {"quantity": "the fall in the conductivity, as a mean over directions, at 300 K with 1e20 defects per cm³, in per cent", "methods_and_checks": ["Each value is from VASP's force constants in that method, our T-matrix for one defect, and phono3py's Boltzmann equation, with our own sum over the three lowest branches. HSE06 and PBEsol take part of their force constants from r²SCAN, so the three aren't independent. Scattering by free carriers is left out, and for dopants that give them the measured added resistivity is typically four times r²SCAN's. For other impurities r²SCAN's is typically off by a factor of 1.6, either way. Both missed our pass mark of 1.5. Defects nearly always lower the conductivity, so the tally of signs says little here."], "members": [{"member": "In2O3", "note": "It's at 24d (0.2838, 0, 0.25).", "r²SCAN": 5.3, "HSE06": 4.6, "PBEsol": 5.1}, {"member": "ordered InGaZnO4", "r²SCAN": 4.7, "HSE06": 5.1, "PBEsol": 4.6}], "agreement": {"margin": 1.0, "all methods": {"on_each_member's_sign": {"agree": 2, "disagree": 0}, "on_each_pair's_order": {"agree": 0, "disagree": 0, "too_close_to_tell": 1}}, "HSE06 against r²SCAN": {"on_each_member's_sign": {"agree": 2, "disagree": 0}, "on_each_pair's_order": {"agree": 0, "disagree": 0, "too_close_to_tell": 1}, "mean_difference": -0.15, "mean_absolute_difference_as_percent_of_the_mean_size": 11.0, "mean_absolute_difference_in_changes_between_members_as_percent_of_their_mean_size": null}, "PBEsol against r²SCAN": {"on_each_member's_sign": {"agree": 2, "disagree": 0}, "on_each_pair's_order": {"agree": 0, "disagree": 0, "too_close_to_tell": 1}, "mean_difference": -0.15, "mean_absolute_difference_as_percent_of_the_mean_size": 3.0, "mean_absolute_difference_in_changes_between_members_as_percent_of_their_mean_size": null}}}, {"quantity": "the guest's mean stiffness against being moved alone, as a change in per cent from that of the atom that it replaces", "methods_and_checks": ["Each value is from VASP's force constants in that method, our T-matrix for one defect, and phono3py's Boltzmann equation, with our own sum over the three lowest branches. HSE06 and PBEsol take part of their force constants from r²SCAN, so the three aren't independent. Scattering by free carriers is left out, and for dopants that give them the measured added resistivity is typically four times r²SCAN's. For other impurities r²SCAN's is typically off by a factor of 1.6, either way. Both missed our pass mark of 1.5."], "members": [{"member": "In2O3", "note": "It's at 24d (0.2838, 0, 0.25).", "r²SCAN": 24.0, "HSE06": 34.0, "PBEsol": 28.0}, {"member": "ordered InGaZnO4", "r²SCAN": -1.0, "HSE06": 3.0, "PBEsol": 0.0}], "agreement": {"margin": 2.0, "all methods": {"on_each_member's_sign": {"agree": 1, "disagree": 0, "too_close_to_tell": 1}, "on_each_pair's_order": {"agree": 1, "disagree": 0}}, "HSE06 against r²SCAN": {"on_each_member's_sign": {"agree": 1, "disagree": 0, "too_close_to_tell": 1}, "on_each_pair's_order": {"agree": 1, "disagree": 0}, "mean_difference": 7.0, "mean_absolute_difference_as_percent_of_the_mean_size": 56.0, "mean_absolute_difference_in_changes_between_members_as_percent_of_their_mean_size": 24.0}, "PBEsol against r²SCAN": {"on_each_member's_sign": {"agree": 1, "disagree": 0, "too_close_to_tell": 1}, "on_each_pair's_order": {"agree": 1, "disagree": 0}, "mean_difference": 2.5, "mean_absolute_difference_as_percent_of_the_mean_size": 20.0, "mean_absolute_difference_in_changes_between_members_as_percent_of_their_mean_size": 12.0}}}]}